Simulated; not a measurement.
{"formula": "TlIn3F10", "space_group": "Pmma", "property": "vacancy", "of": {"defect": "In vacancy", "charge": 0}, "method": {"name": "r²SCAN supercell, relaxed in a fixed cell", "program": "dft", "known_error": "In 25 pure metals the vacancy's energy was 0.3 eV from the measured one on average and up to 1.1 eV off, and five vacancies other than O's in compounds with a gap were 0.2 to 1.1 eV too low; no alloy or metallic compound was checked, and of magnetic compounds only two oxides, whose O vacancies were 0.3 and 0.9 eV too high."}, "notes": ["Only the neutral defect was calculated, though in a crystal with a gap a charged one may cost less.", "An element's sites are numbered in the order in which the structure lists them.", "The values leave out spin–orbit coupling.", "The remaining notes are on the crystal's structure and ground state.", "Without spin–orbit coupling, the gap in r²SCAN of a halide of Tl or Pb is typically about 10% too narrow."], "structure": {"cell": {"a": 7.984, "b": 7.806, "c": 6.648}, "sites": [["Tl", "2e", 0.25, 0, 0.0098], ["In", "2b", 0, 0.5, 0], ["In", "4h", 0, 0.2302, 0.5], ["F", "2d", 0, 0.5, 0.5], ["F", "2f", 0.25, 0.5, 0.9034], ["F", "4i", 0.0425, 0, 0.3242], ["F", "4k", 0.25, 0.2181, 0.5869], ["F", "8l", 0.0608, 0.3017, 0.1948]], "relaxed_in": "r²SCAN", "starting_structure": "a calculated one from the Materials Cloud three-dimensional crystals database, as copied in the data set Massive Atomic Diversity"}, "values": {"formation_energy_with_its_atom_put_in_its_element_eV": null, "element_as": null, "change_of_net_moment_muB": null}, "ground_state": {"method": "r²SCAN", "program": "dft", "energy_above_hull_meV_per_atom": 0, "magnetic_order": "none"}, "notes_on_the_results": {"notes": ["Its energy isn't settled. Of the 45 atoms over 5.2 Å away, it moves 2 by more than the 0.5 Å that is allowed. The largest such move is F's 0.52 Å, so the supercell may be too small for it, or the crystal unstable. In a supercell of 84 atoms that repeats every 10.3 Å, the calculation gave 8.90 eV for the vacancy on In1, against tetragonal In (space group I4/mmm). The cell's net moment changed by 1.00 μB. A lone vacancy's energy in this crystal may be very different, so nothing here counts as a value. A learned potential (PET-OMat) gave DFT its first guess. Six further starting structures for DFT, on one of the sites, had a new bond between two of the vacancy's anions, or one anion moved into the empty site. One of the first kind gave the lowest form, though those anions moved apart again. Such a starting structure might lower another site too."]}, "run_times": {"this_property": ["The learned potential PET-OMat, relaxations of a supercell with a vacancy (83 atoms, 2 defect positions): 5.7 min on 16 vCPUs (AMD EPYC).", "r²SCAN relaxation in a fixed cell, 19 runs (8 k-points): from 52 s (83 atoms, 7 steps) to 4.8 min (83 atoms, 37 steps) on 16 vCPUs (AMD EPYC), summing to 35 min.", "r²SCAN single point, 22 runs: from 38 s (83 atoms, 8 k-points, spin-polarised) to 88 s (83 atoms, 18 k-points, spin-polarised) on 16 vCPUs (AMD EPYC), summing to 18 min.", "r²SCAN single point, 2 runs (28 atoms): 18 s (24 k-points) and 36 s (54 k-points) on 4 vCPUs (AMD EPYC).", "Together these used 16 vCPU-hours.", "Its runs, timed or not, include those on the perfect crystal, but not any shared ones behind its element's energy."]}}